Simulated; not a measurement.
{"formula": "Cs2KSb", "space_group": "P6_3/mmc", "property": "refractive index and optical absorption", "method": {"name": "r²SCAN+rVV10 by independent particles, moved to HSE06's gap, without excitons, local fields, phonons or spin–orbit coupling", "program": "dft", "known_error": "In our tests on 54 crystals with direct gaps over 1.2 eV, it missed the refractive index measured below the gap by 3% on average, while Abbe numbers were about a quarter too high, and absorption near the edge was often only half the measured."}, "notes": ["If p, d or f levels of Sb form a band edge, spin–orbit coupling mixes them, which can brighten a weak or forbidden transition, though not one that parity forbids, and can shrink the spread between polarisations.", "The remaining notes are on the crystal's structure and ground state.", "Without spin–orbit coupling, a narrow gap in r²SCAN+rVV10 of a compound of Sb, Te, Hg or Tl can be too wide as well as too narrow."], "caution": "Some of these results are doubtful; see the notes after them.", "structure": {"cell": {"a": 6.186, "c": 11.891}, "sites": [["Cs", "4f", "1/3", "2/3", 0.5846], ["K", "2b", 0, 0, 0.25], ["Sb", "2c", "1/3", "2/3", 0.25]], "relaxed_in": "r²SCAN+rVV10", "starting_structure": "a calculated one, made by putting other elements into a structure from the Materials Project or the Crystallography Open Database and relaxing it with the learned potential PET-OMat"}, "values": {"refractive_index_at_long_wavelengths": 2.55, "electronic_permittivity": 6.51, "refractive_index_at_589_nm": 2.54, "refractive_index_at_589_nm_by_polarisation": {"across c": 2.33, "along c": 3.03}, "birefringence_at_long_wavelengths": 0.068, "birefringence_at_589_nm": 0.693, "abbe_number": null, "onset_of_direct_absorption_at_1_per_μm_eV": 1.21, "onset_above_band_gap_eV": 0.38, "onset_of_direct_absorption_at_10_per_μm_eV": 1.77, "direct_absorption_at_589_nm_per_μm": 55, "efficiency_of_an_ideal_solar_cell_0.5_μm_thick_by_direct_absorption_percent": 20.1}, "ground_state": {"method": "r²SCAN+rVV10", "program": "dft", "energy_above_hull_meV_per_atom": 13, "magnetic_order": "none"}, "notes_on_the_results": {"notes": ["Every transition is moved up by 0.27 eV, which makes the least direct gap 0.99 eV, as in HSE06. The band gap in HSE06 is 0.83 eV, and without phonons nothing is absorbed between the two.", "The transition across r²SCAN+rVV10's least direct gap, at Γ, is forbidden or nearly so: its Kane energy 2|p|²/m is under 0.01 eV. The first transition at that point whose mean Kane energy is 1 eV or more lies 0.10 eV higher.", "Some polarisation reaches 1 per μm at 1.11 eV, and at 1.31 eV all of them do, a spread of 0.21 eV. By axis, it is first reached at 1.31 eV across c and 1.11 eV along c.", "Up to 8 eV, the mean ε₂, smoothed by 0.1 eV, has peaks of 10 at 2.0 eV, 7.7 at 3.1 eV, 8.6 at 3.7 eV and 2.6 at 6.7 eV.", "Light of 589 nm lies above the direct gap, so the index there is the real part of a complex one, which we haven't tested and which can change fast with the wavelength. The mean index doesn't rise from 656 nm to 486, where it is 3.47 and 2.19, so it has no Abbe number.", "Sunlight (AM1.5G) offers 52.8 mA/cm² above the band gap of 0.83 eV, of which a film 500 nm thick on a mirror, with no reflection at its front, absorbs 40.4 by direct transitions. With only the radiative loss of a perfect absorber with that gap, a film's efficiency would be 20.1%.", "Spin–orbit coupling, which is left out, narrows the least direct gap by 0.18 eV, and may move the onsets by as much.", "The onsets share the error of HSE06's gap. In our tests on 27 semiconductors to which it gave under 1 eV, HSE06 missed the measured gap by 0.2 eV on average."]}, "run_times": {"this_property": ["HSE06 single point with band energies (8 atoms, 75 k-points, bands at 5 k-points): 29 s on 16 vCPUs (Intel Xeon).", "r²SCAN+rVV10 single point with independent-particle optics (8 atoms, 108 k-points, 107 bands, k·p interpolation between the k-points): 27 s on 4 vCPUs (AMD EPYC).", "r²SCAN+rVV10 single point with independent-particle optics (8 atoms, 108 k-points, 1 k-point for the optics, 16 empty bands): 13 s on 4 vCPUs (AMD EPYC).", "Together these used 10 vCPU-minutes."]}}